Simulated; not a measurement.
{"material": "amorphous Hf₀.₆Mg₀.₄O₁.₆ on monolayer WS₂", "family": "amorphous insulators on monolayer channels", "design": {"channel": "WS2", "host": "Hf", "guest": "Mg", "share": 0.4, "nitrogen": 0}, "what": "one cell of amorphous Hf₀.₆Mg₀.₄O₁.₆", "formula": "Hf24Mg16O64", "method": "Quenched from the melt with the learned potential PET-MAD, which also gave the vibrations, and relaxed with its cell in r²SCAN (our DFT code). The gap with vibrations is from one snapshot, so its difference from the gap at rest is noisy. A gap is at Γ. It passes over one filled level for every 20 anions, and up to as many empty ones that are spread over fewer than ten atoms. The optical permittivity is from r²SCAN in VASP.", "check_against_measurements": {"summary": "This method failed its check, against 20 barriers for holes by photoemission on MoS₂ and WS₂ of one or more layers. A change of insulator was 1.31 eV off (root mean square), where 0.5 was allowed and predicting no change gives 1.28. The values were 1.0 eV off, and the worst, one each of TiO₂ and ZnO, 2.5 eV. Three changes of channel on silica were 0.95 eV off, against 0.57. Six conduction edges by internal photoemission were from 0.4 eV too low to 1.4 eV too high. These figures are from before hydrogen was tethered to the anions in the melt. The channel's gap, which the barrier for electrons subtracts, is unchecked, as are the density, the permittivity and the bonds.", "properties": {}}, "caveats": ["By our own rule, a cell is partly crystallised if its cations' strongest Bragg peak is over half a perfect crystal's. Glassy ones have 0.15 to 0.4 of it, and some lie between.", "The hybrid's gaps of these glasses can miss those of real films by about 2 eV either way. Silica's is 9.9 eV against a measured 8.9 (Afanas'ev and Stesmans, 2000)."], "quench_ps": 14.4, "partly_crystallised": false, "density_g_cm3": 7.094, "optical_permittivity_zz": 3.621, "gap_ev": {"r2scan": 4.65, "hse06": 5.66, "dielectric_dependent_pbe0": 6.647, "dielectric_dependent_pbe0_with_vibrations": 6.267}, "cations": {"Hf": {"anions_around": 5.875, "median_bond_angstrom": 2.082}, "Mg": {"anions_around": 4.812, "median_bond_angstrom": 2.032}}, "largest_force_left_ev_angstrom": 0.048, "structure_from_learned_potential": {"lattice_angstrom": [[11.025, 0.0, 0.0], [0.0, 11.025, 0.0], [0.0, 0.0, 11.025]], "sites_fractional": [["O", 0.3468, 0.8212, 0.6894], ["Hf", 0.5278, 0.4561, 0.7779], ["Hf", 0.7523, 0.8047, 0.0043], ["O", 0.0408, 0.9748, 0.3007], ["Hf", 0.2769, 0.6879, 0.0557], ["O", 0.9431, 0.591, 0.8293], ["O", 0.3605, 0.3792, 0.7437], ["Hf", 0.9344, 0.4171, 0.7663], ["O", 0.8779, 0.6939, 0.3163], ["O", 0.601, 0.8922, 0.7079], ["Hf", 0.3502, 0.4039, 0.5482], ["O", 0.8995, 0.3437, 0.9341], ["O", 0.1284, 0.4161, 0.0537], ["O", 0.966, 0.29, 0.6306], ["Mg", 0.1167, 0.2101, 0.7055], ["Hf", 0.272, 0.9387, 0.7938], ["O", 0.2677, 0.2457, 0.9231], ["O", 0.1103, 0.3872, 0.7857], ["Hf", 0.7822, 0.8476, 0.2988], ["O", 0.9192, 0.478, 0.1931], ["O", 0.5459, 0.5617, 0.2374], ["Hf", 0.6248, 0.0553, 0.8124], ["O", 0.0786, 0.7386, 0.4712], ["Mg", 0.3892, 0.2015, 0.8032], ["O", 0.4254, 0.0336, 0.8695], ["O", 0.7421, 0.4688, 0.3711], ["O", 0.8203, 0.2248, 0.1752], ["O", 0.2703, 0.0992, 0.6956], ["O", 0.0607, 0.0898, 0.8323], ["O", 0.7162, 0.4394, 0.7597], ["Hf", 0.7086, 0.4695, 0.5548], ["Mg", 0.5289, 0.7757, 0.8272], ["Mg", 0.8593, 0.1608, 0.5731], ["O", 0.8751, 0.681, 0.0704], ["O", 0.4074, 0.7958, 0.1522], ["O", 0.2545, 0.0097, 0.0562], ["O", 0.1961, 0.6225, 0.8887], ["Mg", 0.7979, 0.6489, 0.7419], ["O", 0.6268, 0.8209, 0.3979], ["Hf", 0.5082, 0.7266, 0.2857], ["Mg", 0.7189, 0.3354, 0.9406], ["O", 0.6927, 0.1571, 0.9424], ["O", 0.2704, 0.5677, 0.5901], ["O", 0.8982, 0.8705, 0.9144], ["O", 0.5981, 0.3107, 0.2204], ["Mg", 0.5713, 0.1665, 0.541], ["Hf", 0.9774, 0.3263, 0.1067], ["O", 0.4308, 0.2521, 0.4651], ["Mg", 0.926, 0.0895, 0.2301], ["Hf", 0.0436, 0.9157, 0.4672], ["Hf", 0.0269, 0.7253, 0.9115], ["O", 0.3762, 0.3171, 0.1774], ["Hf", 0.4253, 0.9556, 0.0408], ["Mg", 0.9405, 0.6253, 0.4781], ["O", 0.0071, 0.0385, 0.5979], ["Hf", 0.2368, 0.4186, 0.9102], ["O", 0.8696, 0.8093, 0.6708], ["O", 0.7186, 0.2846, 0.532], ["Mg", 0.1731, 0.0565, 0.2097], ["Mg", 0.6902, 0.1026, 0.1084], ["O", 0.0963, 0.3143, 0.2733], ["O", 0.457, 0.0197, 0.5206], ["O", 0.1994, 0.2727, 0.5394], ["O", 0.6891, 0.6633, 0.5878], ["Mg", 0.232, 0.4202, 0.2145], ["Hf", 0.2164, 0.6189, 0.4185], ["O", 0.6311, 0.1373, 0.3669], ["O", 0.8397, 0.9207, 0.4542], ["Hf", 0.0503, 0.3281, 0.4424], ["O", 0.5477, 0.1852, 0.7181], ["O", 0.9085, 0.2088, 0.3993], ["Hf", 0.462, 0.1912, 0.2794], ["Hf", 0.7407, 0.2773, 0.3371], ["Mg", 0.1499, 0.1299, 0.9757], ["Hf", 0.7149, 0.841, 0.5806], ["Hf", 0.9473, 0.9688, 0.7607], ["Hf", 0.508, 0.4279, 0.1078], ["O", 0.1074, 0.7513, 0.0697], ["O", 0.3019, 0.4583, 0.3838], ["O", 0.0598, 0.5048, 0.4349], ["O", 0.526, 0.4566, 0.587], ["Hf", 0.3034, 0.1061, 0.5044], ["O", 0.2206, 0.9441, 0.4937], ["O", 0.7985, 0.9656, 0.1641], ["Mg", 0.2977, 0.6563, 0.7402], ["O", 0.46, 0.6137, 0.8023], ["O", 0.5154, 0.0678, 0.1528], ["O", 0.6735, 0.7468, 0.175], ["O", 0.3743, 0.7271, 0.4077], ["Hf", 0.7609, 0.5665, 0.1954], ["O", 0.7861, 0.0528, 0.7082], ["O", 0.5278, 0.3634, 0.9347], ["O", 0.3547, 0.5223, 0.0427], ["O", 0.6914, 0.7056, 0.8741], ["Mg", 0.0168, 0.6403, 0.1883], ["O", 0.2999, 0.1083, 0.3182], ["O", 0.6912, 0.4709, 0.0643], ["Mg", 0.3816, 0.86, 0.5233], ["O", 0.1988, 0.613, 0.2284], ["O", 0.3517, 0.8138, 0.9279], ["O", 0.1068, 0.8484, 0.7953], ["O", 0.6037, 0.9161, 0.9641], ["O", 0.0463, 0.1511, 0.1118], ["O", 0.8763, 0.5235, 0.6102]]}, "structure_after_r2scan": {"lattice_angstrom": [[11.053, -0.111, 0.0], [-0.111, 11.013, -0.062], [0.0, -0.062, 10.956]], "sites_fractional": [["O", 0.3337, 0.8265, 0.689], ["Hf", 0.5274, 0.4603, 0.7772], ["Hf", 0.7511, 0.8059, 0.0062], ["O", 0.0341, 0.9677, 0.2979], ["Hf", 0.2773, 0.6876, 0.0568], ["O", 0.9456, 0.5913, 0.8311], ["O", 0.3626, 0.3766, 0.7411], ["Hf", 0.938, 0.4164, 0.7674], ["O", 0.8788, 0.6967, 0.3198], ["O", 0.5963, 0.8876, 0.7054], ["Hf", 0.3507, 0.405, 0.5477], ["O", 0.8973, 0.3433, 0.9324], ["O", 0.1308, 0.4109, 0.0511], ["O", 0.9649, 0.2876, 0.6295], ["Mg", 0.1154, 0.2067, 0.7026], ["Hf", 0.2688, 0.943, 0.8004], ["O", 0.2729, 0.2479, 0.9243], ["O", 0.1121, 0.3859, 0.7858], ["Hf", 0.7855, 0.8501, 0.2999], ["O", 0.9212, 0.4823, 0.1876], ["O", 0.5461, 0.5611, 0.2419], ["Hf", 0.6234, 0.0542, 0.8094], ["O", 0.0808, 0.7379, 0.4717], ["Mg", 0.3937, 0.2029, 0.8041], ["O", 0.4296, 0.0344, 0.8688], ["O", 0.7455, 0.4679, 0.3701], ["O", 0.8216, 0.2259, 0.174], ["O", 0.2709, 0.0985, 0.6959], ["O", 0.0605, 0.0924, 0.8339], ["O", 0.7142, 0.4417, 0.7598], ["Hf", 0.7096, 0.468, 0.5553], ["Mg", 0.5302, 0.7745, 0.8317], ["Mg", 0.8591, 0.1544, 0.57], ["O", 0.8787, 0.6873, 0.0703], ["O", 0.41, 0.7969, 0.1541], ["O", 0.2535, 0.0057, 0.0441], ["O", 0.1937, 0.6225, 0.8933], ["Mg", 0.8002, 0.6457, 0.7431], ["O", 0.6303, 0.82, 0.3999], ["Hf", 0.5099, 0.7268, 0.2875], ["Mg", 0.716, 0.3375, 0.9367], ["O", 0.6901, 0.1574, 0.9413], ["O", 0.2712, 0.5671, 0.5923], ["O", 0.8959, 0.8729, 0.916], ["O", 0.5993, 0.3089, 0.2166], ["Mg", 0.5706, 0.1666, 0.5384], ["Hf", 0.977, 0.3264, 0.1065], ["O", 0.4306, 0.2531, 0.4634], ["Mg", 0.9263, 0.0912, 0.2308], ["Hf", 0.043, 0.9133, 0.4669], ["Hf", 0.0237, 0.7285, 0.9192], ["O", 0.376, 0.3184, 0.1795], ["Hf", 0.4268, 0.954, 0.0399], ["Mg", 0.9413, 0.6248, 0.4813], ["O", 0.0126, 0.0388, 0.599], ["Hf", 0.2405, 0.4193, 0.9093], ["O", 0.8742, 0.8068, 0.6686], ["O", 0.7197, 0.2839, 0.5311], ["Mg", 0.1704, 0.0439, 0.2036], ["Mg", 0.6888, 0.1051, 0.1085], ["O", 0.0895, 0.3194, 0.2729], ["O", 0.4546, 0.0226, 0.517], ["O", 0.1987, 0.2714, 0.538], ["O", 0.6922, 0.6609, 0.5876], ["Mg", 0.2311, 0.4192, 0.2138], ["Hf", 0.2173, 0.6177, 0.4208], ["O", 0.6289, 0.1374, 0.3639], ["O", 0.8387, 0.9261, 0.4576], ["Hf", 0.0491, 0.3274, 0.4446], ["O", 0.551, 0.1847, 0.7165], ["O", 0.907, 0.2045, 0.3972], ["Hf", 0.4598, 0.1915, 0.2779], ["Hf", 0.7403, 0.2768, 0.3361], ["Mg", 0.1519, 0.1354, 0.9766], ["Hf", 0.7167, 0.8391, 0.5827], ["Hf", 0.9487, 0.9679, 0.7625], ["Hf", 0.508, 0.4282, 0.1091], ["O", 0.1115, 0.7564, 0.075], ["O", 0.2995, 0.4577, 0.3835], ["O", 0.0589, 0.504, 0.439], ["O", 0.5269, 0.4577, 0.5856], ["Hf", 0.3016, 0.1063, 0.5021], ["O", 0.2194, 0.9442, 0.4847], ["O", 0.795, 0.9679, 0.1645], ["Mg", 0.2938, 0.6614, 0.7428], ["O", 0.4554, 0.6151, 0.8013], ["O", 0.5141, 0.0684, 0.1516], ["O", 0.6762, 0.7454, 0.1764], ["O", 0.3756, 0.7273, 0.4091], ["Hf", 0.7631, 0.5664, 0.197], ["O", 0.7859, 0.0459, 0.7059], ["O", 0.5259, 0.3648, 0.9326], ["O", 0.3571, 0.5235, 0.0448], ["O", 0.6919, 0.7038, 0.8743], ["Mg", 0.0186, 0.6455, 0.1928], ["O", 0.2959, 0.1074, 0.313], ["O", 0.6913, 0.4728, 0.064], ["Mg", 0.3798, 0.8625, 0.5252], ["O", 0.1982, 0.6117, 0.2294], ["O", 0.3545, 0.8108, 0.9268], ["O", 0.1033, 0.851, 0.8012], ["O", 0.6027, 0.9129, 0.9638], ["O", 0.0479, 0.1501, 0.1132], ["O", 0.8773, 0.5208, 0.6118]]}, "run_times": ["r²SCAN and HSE06 on the channel in our DFT code, 2 runs (3 to 12 atoms): 22 to 28 s each on 16 vCPUs (AMD EPYC, Intel Xeon).", "melt, quench and vibrations of the glass with PET-MAD, 6 runs (104 atoms): 1,534 to 2,556 s each on 4 vCPUs (AMD EPYC).", "r²SCAN relaxation of the glass in our DFT code, 6 runs (104 atoms): 89 to 651 s each on 16 vCPUs (AMD EPYC, Intel Xeon).", "levels of the glass in our DFT code, once with HSE06 and twice with dielectric-dependent PBE0, 6 runs (104 atoms): 507 to 1,567 s each on 16 vCPUs (AMD EPYC, Intel Xeon).", "melt and quench of the film with PET-MAD, 16 runs (129 atoms): 1,601 to 2,731 s each on 4 vCPUs (AMD EPYC).", "relaxation of the sheet on the film with PET-MAD and D3, 16 runs (165 atoms): 319 to 992 s each on 4 vCPUs (AMD EPYC).", "r²SCAN+rVV10 relaxation of the stack in our DFT code, 16 runs (165 atoms): 70 to 159 s each on 16 vCPUs (AMD EPYC, Intel Xeon)."]}